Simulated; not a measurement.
{"formula": "Ba3Al3As5", "space_group": "R-3c", "property": "point defect", "of": {"defect": "Ba vacancy", "site": ["Ba", "12c", 0, 0, 0.1017]}, "method": {"name": "r²SCAN+rVV10 supercell at one k-point, searched from several starting structures in PBEsol, corrected for its size, and set against HSE06's band edges", "program": "VASP 6.6.1, with our DFT code for the band edges and the permittivity, and pydefect 0.10.1 for the correction"}, "notes": ["At a charge of 0 or above, the vacancy's holes can bond the anions around it in many ways. So further starting structures brought those anions together, or moved one towards the empty site. The most promising new structures, if any, were also relaxed in r²SCAN+rVV10, and count where it finds them clearly lower. A still lower one isn't ruled out.", "The remaining notes are on the crystal's structure and ground state.", "The gap in r²SCAN+rVV10 is typically 20 to 30% too narrow, by our tests."], "caution": "Some of these results are doubtful; see the notes after them.", "structure": {"cell": {"a": 14.969, "c": 29.713}, "sites": [["Ba", "6a", 0, 0, 0.25], ["Ba", "12c", 0, 0, 0.1017], ["Ba", "36f", 0.0243, 0.472, 0.3272], ["Al", "18e", 0.271, 0, 0.25], ["Al", "36f", 0.0315, 0.4767, 0.0489], ["As", "18e", 0.6306, 0, 0.25], ["As", "36f", 0.0393, 0.2237, 0.9313], ["As", "36f", 0.0633, 0.1988, 0.3117]], "relaxed_in": "r²SCAN+rVV10", "starting_structure": "a measured one from the Crystallography Open Database"}, "values": {"host_band_gap_eV": 1.95, "stable_charges": [0, -1, -2], "transition_levels": [{"charges": "0/-1", "above_valence_band_eV": 0.07, "below_conduction_band_eV": 1.88, "kind": "probably a shallow acceptor"}, {"charges": "-1/-2", "above_valence_band_eV": 0.31, "below_conduction_band_eV": 1.64}], "formation_energy_with_fermi_level_at_valence_band_top_eV": {"0": 2.09, "-1": 2.16, "-2": 2.47}, "formation_energy_with_fermi_level_in_mid_gap_eV": 0.52, "growth_for_these_energies": {"favours_the_defect": "most", "chemical_potentials_from_elements_at_0_K_eV": {"Ba": -2.67}, "in_equilibrium_with": ["solid AlAs from the Materials Project", "solid BaAs₃ from the Materials Project"]}, "opposite_growth": {"chemical_potentials_from_elements_at_0_K_eV": {"Ba": -1.83}, "in_equilibrium_with": ["elemental Al", "solid Ba₃Al₂As₄ from the Materials Project"], "adds_to_formation_energy_eV": 0.84}, "unpaired_electrons": {"0": 0, "-1": 1, "-2": 0}}, "ground_state": {"method": "r²SCAN+rVV10", "program": "our DFT code", "energy_above_hull_meV_per_atom": 0, "magnetic_order": "none"}, "notes_on_the_results": {"notes": ["Charges from +2 to −2 were calculated, in a supercell of 66 atoms whose images lie 13.1 Å apart. There, at one mean-value k-point, away from Γ, VASP relaxed 25 defect structures with PBEsol, and then, with r²SCAN+rVV10, the best at each charge that the defect held. A relaxation stops, often at its first step in the second functional, once it is predicted to gain under 4 meV more in the first or 8 meV in the second, and that gain is counted. One that runs out of steps may have up to 50 meV left. The size correction (after Kumagai and Oba) uses a static permittivity of 16.1. Of three sites it is on the one that is lowest at a charge of −2, by 0.01 and 0.75 eV in PBEsol. Its other charges were started only there, and on another site its levels may differ.", "Aligned by the mean electrostatic potential, HSE06's valence-band top lies 0.22 eV below r²SCAN+rVV10's, and its conduction-band bottom 0.13 eV above r²SCAN+rVV10's, whose gap is 1.60 eV with the supercell's settings. Unless it is said below, a deep level stays put while those edges move, so its depth changes by that edge's shift.", "At a charge of 0 and −1 the hole has a wide orbital made of the band's own states, so that hole's energy is counted from the valence-band top, and moves with it from r²SCAN to HSE06.", "At a charge of −2, its 6 nearest As (at first 3.25 to 3.68 Å away) move about 0.05 Å outwards. At a charge of −1, with one unpaired electron, its 6 nearest As (at first 3.25 to 3.68 Å away) move about 0.05 Å outwards. At a charge of 0, its 6 nearest As (at first 3.25 to 3.68 Å away) move about 0.1 Å outwards.", "The following capture's numbers are only for information, and aren't settled, since a carrier has a wide orbital, which so small a cell confines. At a charge of −1 the defect can capture an electron from the conduction-band bottom, which frees 1.64 eV. The atoms then move, by 2.1 amu^½ Å in mass-weighted distance, and give 0.17 eV to phonons, so the emission peaks at 1.47 eV. Of that relaxation, 0.09 eV is the correction for the cell's size, mostly for the ions' polarisation beyond it. The motion and its forces are only those within the cell. By the forces that set off that motion, the phonons' mean energy is 28 meV, and so the Huang–Rhys factor is 6.2. That makes the band 0.16 eV wide at half its height in the cold, and 0.23 eV at 300 K. The two states' parabolas cross 3.2 eV up, which is the classical barrier to capture without light. Any error in HSE06's gap passes into these energies.", "These numbers aren't settled, and are only for information. With the Fermi level at the valence-band top, the formation energy came out at 3.22 eV at a charge of +2.", "With the Fermi level at the valence-band top, the formation energy is 2.83 eV at a charge of +1. By these runs that charge is never stable, and in a larger cell the defect may not keep it.", "With the Fermi level less than 0.71 eV below the conduction-band bottom its energy is below zero, so it would form until it had pushed the Fermi level back.", "The level (0/−1) is probably shallow, since nearly all of its depth is the correction for the cell's size. The charge −1 is stable by only 0.12 eV, which is within this method's error, so it may not be stable at all."], "on_the_method": {"known_error": "This sort of defect wasn't checked systematically, but donors' levels deeper than 0.1 eV were 0.4 eV from measured ones on average, and anion vacancies' 0.6 eV; formation energies were 0.5 eV off for Schottky and Frenkel pairs, nearly all in halides, and a like calculation of neutral oxygen vacancies was 0.8 eV off."}}, "run_times": {"this_property": ["Our DFT code, r²SCAN single point, 2 runs (66 atoms): 17 s (9 k-points) and 25 s (3×3×3 k-mesh) on 16 vCPUs (AMD EPYC).", "Our DFT code, r²SCAN single point with band energies, 3 runs (66 atoms): from 31 s (16 k-points, bands at 4 k-points) to 75 s (9 k-points, bands at 25 k-points) on 16 vCPUs (AMD EPYC), summing to 2.9 min.", "Our DFT code, HSE06 single point (66 atoms, 4 k-points): 9.6 min on 32 vCPUs (AMD EPYC).", "Our DFT code, r²SCAN DFPT Γ-point phonons, permittivity and Born charges with their ground state (66 atoms, 2×2×2 k-mesh, further k-points of its own for the field's response): 7.6 min on 16 vCPUs (AMD EPYC).", "pydefect, finite-size charge corrections, 22 runs: 3 to 5 s each on 4 vCPUs, summing to 83 s.", "Its runs, timed or not, include those on the perfect crystal, and any on an element, but not those behind its hull of competing phases."]}}